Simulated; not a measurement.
{"formula": "Cs2LiScAt6", "space_group": "Fm-3m", "property": "refractive index and optical absorption", "method": {"name": "r²SCAN with spin–orbit coupling, by independent particles, with the shift that would give HSE06's gap without the coupling, and without excitons, local fields or phonons", "program": "dft", "known_error": "In our tests it missed 15 measured gaps of compounds of Tl, Pb or Bi by 0.4 eV on average, mostly too low, and eight refractive indices were 4% too high."}, "notes": ["Each transition is smeared by 0.1 eV, which limits how well an onset is placed.", "The remaining notes are on the crystal's structure and ground state.", "Nearly all the compounds of At from which the hull is built are copies of like elements' compounds, so a missing competing phase is likelier than usual.", "Spin–orbit coupling, left out unless a result names it, is strong in At. In our r²SCAN tests it raised four astatides' formation energies by 0.2 eV per At atom, lowered KAtF₄'s by as much, and narrowed the astatides' gaps by up to 0.9 eV.", "The gap in r²SCAN+rVV10 is typically 20 to 30% too narrow, by our tests.", "With spin–orbit coupling a gap in r²SCAN+rVV10 is usually too narrow, so it needn't be nearer the real one than the gap without."], "caution": "Some of these results are doubtful; see the notes after them.", "values": {"refractive_index_at_long_wavelengths": 2.21, "electronic_permittivity": 4.86, "refractive_index_at_589_nm": 2.48, "abbe_number": null, "onset_of_direct_absorption_at_1_per_μm_eV": 2.36, "onset_above_band_gap_eV": 0.03, "onset_of_direct_absorption_at_10_per_μm_eV": 2.57, "direct_absorption_at_589_nm_per_μm": 0, "efficiency_of_an_ideal_solar_cell_0.5_μm_thick_by_direct_absorption_percent": 15.2}, "structure": {"cell": {"a": 11.98}, "sites": [["Cs", "8c", 0.25, 0.25, 0.25], ["Li", "4a", 0, 0, 0], ["Sc", "4b", 0.5, 0.5, 0.5], ["At", "24e", 0.2523, 0, 0]], "relaxed_in": "r²SCAN+rVV10", "starting_structure": "a guess, made by putting other elements into a known structure and scaling its cell"}, "ground_state": {"method": "r²SCAN+rVV10", "program": "dft", "energy_above_hull_meV_per_atom": 19, "magnetic_order": "none"}, "notes_on_the_results": {"notes": ["Every transition is moved up by 0.71 eV, which without the coupling would make the least direct gap 2.79 eV, as in HSE06. The coupling narrows r²SCAN's least direct gap by 0.47 eV, to 1.62 eV, which the shift makes 2.33 eV. The band gap is taken as 2.33 eV too, since the change in r²SCAN's would leave the one in HSE06 at 2.34 eV, above that direct gap.", "Up to 9 eV, the mean ε₂, smoothed by 0.1 eV, has 5 peaks, of which the lowest in energy and the most prominent are 3.6 at 2.8 eV, 3.9 at 3.5 eV, 5.2 at 6.3 eV and 5.0 at 7.5 eV.", "The index rises by 0.4813 from 656 to 486 nm, for an Abbe number of 3.1, which doesn't count, since the crystal absorbs at or near those wavelengths.", "Sunlight (AM1.5G) offers 8.5 mA/cm² above the band gap of 2.33 eV, of which a film 500 nm thick on a mirror, with no reflection at its front, absorbs 8.1. With only the radiative loss of a perfect absorber with that gap, a film's efficiency would be 15.2%.", "Without the coupling, by the same functional and shift, absorption would reach 1 per μm at 2.92 eV, which is 0.13 eV above its band gap of 2.79 eV; the index at 589 nm would be 2.29; the Abbe number would be 8.0; a film's efficiency would be 5.7%."]}, "run_times": {"this_property": ["r²SCAN single point, 2 runs (10 atoms): 4 s (3×3×3 k-mesh) and 7 s (5×5×5 k-mesh) on 4 vCPUs (AMD EPYC).", "r²SCAN single point with band energies, 2 runs (10 atoms, 3×3×3 k-mesh): 7 s (bands at 10 k-points) and 10 s (bands at 22 k-points) on 4 vCPUs (AMD EPYC).", "HSE06 single point with band energies (10 atoms, 3×3×3 k-mesh, bands at 3 k-points): 19 s on 16 vCPUs (AMD EPYC).", "r²SCAN+SOC single point with band energies (10 atoms, 3×3×3 k-mesh, with a search for the band edges over many further k-points): 2.7 min on 16 vCPUs (Intel Xeon).", "r²SCAN+SOC single point with independent-particle optics (10 atoms, 4×4×4 k-mesh, 20×20×20 k-mesh for the optics, 154 empty bands): 29 min on 32 vCPUs (AMD EPYC).", "r²SCAN single point with independent-particle optics (10 atoms, 4×4×4 k-mesh, 20×20×20 k-mesh for the optics, 77 empty bands): 4.8 min on 16 vCPUs (Intel Xeon).", "r²SCAN single point with independent-particle optics (10 atoms, 4×4×4 k-mesh, 77 empty bands, k·p interpolation between the k-points): 91 s on 4 vCPUs (AMD EPYC).", "Together these used 18 vCPU-hours."]}}